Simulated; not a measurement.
{"formula": "Sr4V2O9", "space_group": "P-3c1", "property": "Seebeck coefficient against doping and temperature", "of": {"carriers": "electrons"}, "method": {"name": "Boltzmann equation at a constant relaxation time, on HSE06's bands with spin–orbit coupling, as our own script fitted them to its levels and r²SCAN's", "program": "The DFT code and BoltzTraP2 26.3.1", "known_error": "In our only tests with gaps over 1 eV in r²SCAN, on three oxides and TiCoSb, whose gaps reach 2.2 eV, it fell short of all 14 measured coefficients, typically by a third. Our checks add no k-points between the lines that a note describes, so a value can occasionally be off by several times what they show, above all where many bands cross near an edge, as in a supercell."}, "notes": ["Each mass is that of one parabolic band with as many electrons and the same conductivity or Seebeck coefficient.", "The values without an axis are for grains of all orientations side by side.", "While one sign of carrier conducts, the coefficient depends on how the relaxation time changes with energy, and not on its length. The second set of values has scattering in proportion to the density of states, which in doped crystals missed measurements by more, nearly always falling short, and sometimes had the wrong sign.", "Doping only moves the Fermi level in the static crystal's bands, which is crude at 10²¹ per cm³. Phonon drag and polarons are left out, and whether the crystal can be so doped or so heated isn't calculated.", "The remaining notes are on the crystal's structure and ground state.", "In our tests on thirteen oxides of pentavalent V, the gap in r²SCAN was from 13% narrower than the measured one to 30% wider, and more often wider."], "caution": "Some of these results are doubtful; see the notes after them.", "structure": {"cell": {"a": 5.773, "c": 14.731}, "sites": [["Sr", "4d", "1/3", "2/3", 0.035], ["Sr", "4d", "1/3", "2/3", 0.2995], ["V", "4c", 0, 0, 0.1499], ["O", "6f", 0.243, 0, 0.25], ["O", "12g", 0.0472, 0.2957, 0.9062]], "relaxed_in": "r²SCAN", "starting_structure": "a guess, made by putting other elements into a known structure and scaling its cell"}, "values": {"net_doping_per_cm3": [1e+18, 1e+19, 1e+20, 1e+21], "seebeck_coefficient_microvolt_per_K": {"300 K": [-788, -590, -391, -190], "600 K": [-836, -638, -439, -240], "900 K": [-870, -672, -473, -275]}, "seebeck_coefficient_with_scattering_by_density_of_states_microvolt_per_K": {"300 K": [-785, -586, -388, -192], "600 K": [-844, -646, -447, -250], "900 K": [-882, -684, -486, -288]}, "seebeck_coefficient_by_axis_microvolt_per_K": {"a": {"300 K": [-790, -591, -393, -192], "600 K": [-829, -630, -432, -232], "900 K": [-857, -659, -460, -261]}, "c": {"300 K": [-788, -589, -390, -189], "600 K": [-841, -643, -444, null], "900 K": [null, null, null, null]}}, "conductivity_over_relaxation_time_1e18_per_ohm_m_s": {"300 K": [0.0021, 0.021, 0.2, 1.9], "600 K": [0.0013, 0.013, 0.12, 1.2], "900 K": [0.00094, 0.0094, 0.094, 0.9]}, "conductivity_over_relaxation_time_by_axis_1e18_per_ohm_m_s": {"a": {"300 K": [0.0012, 0.012, 0.12, 1.1], "600 K": [0.00073, 0.0073, 0.073, 0.68], "900 K": [0.00052, 0.0052, 0.052, 0.5]}, "c": {"300 K": [0.0037, 0.037, 0.37, 3.4], "600 K": [0.0023, 0.023, 0.23, null], "900 K": [null, null, null, null]}}, "fermi_level_above_the_conduction_band_bottom_eV": {"300 K": [-0.19, -0.14, -0.08, -0.01], "600 K": [-0.43, -0.31, -0.19, -0.07], "900 K": [-0.68, -0.5, -0.32, -0.14]}, "conductivity_mass_in_electron_masses": {"300 K": [14, 14, 14, 15], "600 K": [23, 23, 23, 24], "900 K": [30, 30, 30, 31]}, "seebeck_mass_in_electron_masses": {"300 K": [9.8, 9.8, 9.7, 8.8], "600 K": [7.1, 7.1, 7.1, 6.8], "900 K": [6.2, 6.2, 6.1, 6.0]}, "highest_power_factor_over_relaxation_time_1e10_W_per_m_K2_s": {"300 K": 6.7, "600 K": 6.8, "900 K": 6.8}, "doping_at_that_power_factor_per_cm3": {"300 K": 9e+20, "600 K": 1e+21, "900 K": 1e+21}, "seebeck_coefficient_at_that_power_factor_microvolt_per_K": {"300 K": -197, "600 K": -240, "900 K": -275}, "gap_of_these_bands_eV": 3.5}, "ground_state": {"method": "r²SCAN", "program": "dft", "energy_above_hull_meV_per_atom": 233, "magnetic_order": "none"}, "notes_on_the_results": {"notes": ["The electrons are so heavy that they may hop rather than move in bands, which the calculation assumes.", "The bands are r²SCAN's, corrected by a fit to HSE06's own levels at 19 k-points. Near the edges the fit misses a point that is left out of it by about 4 meV, on average.", "The bands have a gap of 3.50 eV, against a gap of 2.24 eV in r²SCAN with spin–orbit coupling.", "The sums count the calculated bands' states within 1.2 eV of the band edges, with BoltzTraP2's limit on the Fermi function's argument (fd._FD_XMAX) set to 60. For the second set, our script finds the mean squared velocity at each energy in bins of 0.005 meV, on up to eight randomly shifted k-meshes.", "BoltzTraP2 interpolated the bands from 255 k-points that symmetry leaves distinct, and misses further points near the edges by about 1 meV. The crystal's lattice planes lie up to 14.7 Å apart, so each k-point near a band edge was put on a line of 16 across the zone, at right angles to those planes. As a check, the sums were repeated with lines of half as many, and with a Fourier series that is smoother from one line to the next, each time with other random shifts. That changes the given tables of Seebeck coefficients and conductivities by 5% or less, with a coefficient's size taken as at least 86 μV/K and at most 500. Any that it changes by over 5%, or doesn't give, is null, as is an axis's coefficient wherever its conductivity is. So is any mass or power factor that rests on one, or itself changes by over 10%, or whose best doping isn't settled.", "The highest power factor is sought among the dopings of 10¹⁷ to 10²¹ per cm³ that give the coefficient the carriers' own sign, and leave the Fermi level within 0.5 eV of the gap. At 600 and 900 K it is still rising at one of those limits."]}, "run_times": {"this_property": ["r²SCAN+SOC single point with band energies, 3 runs (30 atoms, 36 k-points): from 14 s (bands at 3 k-points) to 59 s (bands at 40 k-points) on 16 vCPUs (AMD EPYC), summing to 1.8 min.", "Gaussian-process model of a hybrid's correction to the bands, 3 runs: 1 to 2 s each on 4 vCPUs (AMD EPYC), summing to 4 s.", "HSE06+SOC single point with band energies, 2 runs (30 atoms, 9 k-points, bands at 8 k-points, light settings): 2.2 min each on 32 vCPUs (AMD EPYC).", "r²SCAN+SOC single point with band energies, 4 runs (30 atoms, 36 k-points): from 61 s (bands at 61 k-points) to 2.5 min (bands at 60 k-points) on 16 vCPUs (Intel Xeon), summing to 7.0 min.", "BoltzTraP2, band interpolation and Boltzmann transport, 3 runs (30 atoms, 28 bands): from 14 s (131 irreducible k-points) to 25 s (255 irreducible k-points) on 4 vCPUs (AMD EPYC), summing to 58 s.", "Together these used 4.7 vCPU-hours."]}}